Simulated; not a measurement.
{"formula": "ZrTiSbAs", "space_group": "P-6m2", "property": "electric field gradients and quadrupole couplings", "method": {"name": "r²SCAN", "program": "dft", "known_error": "In our tests on 74 crystals, 83 quadrupole couplings of various elements lay typically 10% from the measured ones, and within 25% four times in five, though small ones can be far off."}, "notes": ["The gradients are for atoms at rest. Vzz is the tensor's principal value of largest size. A coupling is the size of eQVzz/h, for the isotope's tabulated quadrupole moment Q (Stone, IAEA, INDC(NDS)-0833, 2021). A site's number counts its element's sites in the structure's order.", "Spin–orbit coupling is left out, which can move the gradients at and beside Sb. In our tests it moved some heavy elements' by next to nothing, and Bi's in Bi₂Se₃ by over half."], "caution": "Some of these results are doubtful; see the notes after them.", "structure": {"cell": {"a": 3.844, "c": 12.968}, "sites": [["Zr", "2g", 0, 0, 0.3507], ["Ti", "2h", "1/3", "2/3", 0.1367], ["Sb", "1a", 0, 0, 0], ["Sb", "1d", "1/3", "2/3", 0.5], ["As", "2i", "2/3", "1/3", 0.2344]], "relaxed_in": "r²SCAN", "starting_structure": "a calculated one from the Open Quantum Materials Database"}, "values": {"sites": {"Zr": {"Vzz_1e21_V_per_m2": -1.74, "asymmetry": 0.0, "isotope": "91Zr", "quadrupole_coupling_size_MHz": 7.39, "highest_NQR_line_MHz": 2.22}, "Ti": {"Vzz_1e21_V_per_m2": -1.49, "asymmetry": 0.0, "isotope": "49Ti", "quadrupole_coupling_size_MHz": 8.87, "highest_NQR_line_MHz": 1.9}, "Sb1": {"Vzz_1e21_V_per_m2": -5.29, "asymmetry": 0.0, "isotope": "121Sb", "quadrupole_coupling_size_MHz": 69.5, "highest_NQR_line_MHz": 20.9}, "Sb2": {"Vzz_1e21_V_per_m2": -4.01, "asymmetry": 0.0, "isotope": "121Sb", "quadrupole_coupling_size_MHz": 52.6, "highest_NQR_line_MHz": 15.8}, "As": {"Vzz_1e21_V_per_m2": 2.37, "asymmetry": 0.0, "Vzz_axis": "along c", "isotope": "75As", "quadrupole_coupling_size_MHz": 17.8, "highest_NQR_line_MHz": 8.9}}}, "ground_state": {"method": "r²SCAN", "program": "dft", "energy_above_hull_meV_per_atom": 7, "magnetic_order": "none"}, "notes_on_the_results": {"notes": ["By Löwdin's projections, As's p orbital along the axis of Vzz holds 1.30 electrons, and the two across it 1.31 each on average. These counts move charge from anions to cations, so they compare only between sites with like neighbours, and to about 0.03 electron. In our tests an imbalance of under 0.2 electron followed the gradient poorly.", "At Zr, Ti, Sb1 and Sb2, a coarser mesh of k-points may change the gradient by up to a quarter, or by 0.04 × 10²¹ V/m² where it is small."]}, "run_times": {"this_property": ["r²SCAN single point with electric field gradients (8 atoms, 3,087 k-points): 18 s on 16 vCPUs (AMD EPYC).", "r²SCAN single point with electric field gradients (8 atoms, 1,445 k-points): 36 s on 4 vCPUs (AMD EPYC).", "r²SCAN single point (8 atoms, 676 k-points): 31 s on 4 vCPUs (AMD EPYC).", "Together these used 9.3 vCPU-minutes."]}}